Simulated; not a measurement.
{"formula": "ScSI", "space_group": "Pmmn", "property": "relaxed structure and ground state", "method": {"name": "vdW-DF3-opt2", "program": "VASP 6.6.1", "in_general": "The crystal is relaxed with density functional theory in VASP, a plane-wave PAW code, using vdW-DF3-opt2, a nonlocal van der Waals functional, with spin. DFT starts from a learned potential's guess (PET-MAD or PET-OMat) where that lies near the starting structure, and from the starting structure too where the guess goes far. A few collinear magnetic orders are tried wherever a moment survives, and the relaxation keeps the starting symmetry unless such an order lowers it. All this is at 0 K, for perfectly ordered crystals, without zero-point energy, spin–orbit coupling or a Hubbard U. VASP gives the energies, forces and stresses, and our own optimiser moves the atoms and the cell, with the stress corrected for the finite cutoff.", "caveats": ["Spin–orbit coupling, which is left out, may narrow this gap. In our tests on 207 iodides, pooled over methods from PBE and r²SCAN to hybrids and G₀W₀, it took 0.2 eV off the gap in the median, and up to 0.5."]}, "values": {"volume_Å3_per_atom": 28.84, "density_g_per_cm3": 3.91, "formation_energy_eV_per_atom": -1.711, "band_gap_eV": 1.53, "least_direct_gap_eV": 1.6, "magnetic_order": "none"}, "structure": {"origin_choice": 2, "cell": {"a": 3.881, "b": 5.062, "c": 8.81}, "sites": [["Sc", "2a", 0.25, 0.25, 0.1117], ["S", "2b", 0.25, 0.75, 0.0802], ["I", "2b", 0.25, 0.75, 0.6478]], "relaxed_in": "vdW-DF3-opt2", "starting_structure": "a calculated one, made by putting other elements into a structure from the Materials Project or the Crystallography Open Database and relaxing it with the learned potential PET-OMat", "before_relaxation": {"space_group": "Pmmn", "origin_choice": 2, "cell": {"a": 3.927, "b": 5.105, "c": 10.147}, "sites": [["Sc", "2a", 0.25, 0.25, 0.0992], ["S", "2b", 0.25, 0.75, 0.0671], ["I", "2b", 0.25, 0.75, 0.6909]]}}, "notes_on_the_results": {"notes": ["Relaxed ScSI: space group Pmmn, 6 atoms in the primitive cell, 28.84 Å³ per atom, 3.91 g/cm³", "Neighbours: Sc has 4 S (2 at 2.55 and 2 at 2.57 Å) and 2 I at 2.87 Å [ScS₄I₂ octahedron, angles 85 to 98°]. S has 4 Sc (2 at 2.55 and 2 at 2.57 Å). I has 2 Sc at 2.87 Å (85° apart). The shortest Sc–Sc distance is 3.75 Å.", "The strongest bonds, judged by their lengths, form layers, and the shortest contact between those is I–I at 4.12 Å.", "DFT ends in this structure both from the starting structure and from a learned potential's guess.", "Formation energy: −1.711 eV per atom, from hcp Sc (space group P6_3/mmc), orthorhombic S₈ (space group Fddd) and solid I₂ (space group Cmce).", "Magnetism: no moments survive from a start with parallel spins.", "Band gap (vdW-DF3-opt2): 1.53 eV, indirect, from Γ to a point near k = (0.19, 0.01, 0.5). The least direct gap is 1.60 eV, at Γ. Spin–orbit coupling, which is left out, may narrow this gap. In our tests on 207 iodides, pooled over methods from PBE and r²SCAN to hybrids and G₀W₀, it took 0.2 eV off the gap in the median, and up to 0.5. Here k is in the reciprocal axes of the conventional cell."]}, "run_times": {"this_calculation": ["VASP, vdW-DF3-opt2 single point, 2 runs (6 atoms, 24 k-points, spin-polarised, light settings): 29 to 69 s each on 16 vCPUs (AMD EPYC).", "The learned potential PET-OMat, finite-difference Hessian to precondition DFT's relaxation, 5 runs (6 atoms): 9 to 13 s each on 4 vCPUs (AMD EPYC), summing to 55 s.", "VASP, vdW-DF3-opt2 relaxation, 5 runs (6 atoms): from 74 s (16 k-points, 3 steps) to 3.4 min (18 k-points, 7 steps) on 16 vCPUs, summing to 11 min.", "VASP, vdW-DF3-opt2 single point with band energies (6 atoms, 60 k-points, bands at 149 k-points): 82 s on 16 vCPUs (Intel Xeon).", "Together these used 3.8 vCPU-hours."]}}